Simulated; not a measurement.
{"material": "amorphous As₂₆Ge₈Se₆₆", "family": "selector and phase-change alloys", "design": {"base": "Se", "second": "As", "second_percent": 26, "third": "Ge", "third_percent": 8, "fourth": null, "fourth_percent": 0}, "nominal_atomic_percent": {"As": 26.0, "Ge": 8.0, "Se": 66.0}, "method": "One cell of this glass, which learned potentials quenched from the melt and DFT then relaxed. One cell's values scatter about the glass's. The melts were cooled under a load, which was chosen to bring six trial glasses near their measured densities. So fast a quench leaves more disorder than a real glass has, and the composition may really crystallise or unmix. VASP then calculated the cells in r²SCAN+rVV10 at one k-point, without spin. A cell counts as relaxed if no force is over 0.15 eV/Å. A learned potential proposes how the ions follow a strain or a field, and directions in which it slides are pinned. That can leave one cell's modulus a fifth too high. The moduli are Voigt's averages, an upper bound. Neighbours are counted within 0.4 Å of the sum of their covalent radii but not across four-membered rings, and their means are over the atoms. The mean bond length averages each kind of bond's median. The formation energy is from the elements' crystals and molecules, whose runs had their own cutoff and k-meshes, with no correction. The electrons' responses are plain r²SCAN's. The spectrum is of independent electrons on a finer mesh, with the empty bands raised by HSE06's shift. Tauc's line is fitted where α is 100,000 to 400,000 per cm. The index is at 1550 nm, from that spectrum alone. The index leaves out the defects' absorption, below the Tauc gap or under 0.25 eV in r²SCAN. A nearly gapless cell's index can be a fifth from the others'.", "check_against_measurements": {"summary": "Against measurements on chalcogenide films and glasses, this method's mean error, and its root-mean-square error in a change, were: density 3% low and 4% (32 cases, and 1 with no value); Young's modulus 14% low and 20% (32 cases); index 7% high and 11% (18 cases); dielectric constant κ 4% high and 24% (8 cases, and 2 with no value); Tauc gap 22% low and 29% (27 cases). Over amorphous materials of all sorts, they were 1% high and 2% for 50 bond lengths, and 1% high and 13% for 53 coordination numbers. Between like materials the Tauc gap did no better than predicting no change. There were too few cases to judge dielectric constant κ. No formation energy or thermal conductivity was compared.", "properties": {"density": {"bar": "met", "least_change_taken_as_resolved": "10%"}, "Young's modulus": {"bar": "missed, with an error in a change of 20%, against a bar of 13% and 44% for predicting no change", "least_change_taken_as_resolved": "22%"}, "refractive index": {"bar": "missed, with an error in a change of 11%, against a bar of 3.5% and 22% for predicting no change", "least_change_taken_as_resolved": "13%"}, "mean bond length": {"bar": "missed, with an error in a change of 2.7% among films, against a bar of 2% and 22% for predicting no change", "least_change_taken_as_resolved": "4%"}, "mean coordination number": {"bar": "missed, with an error in a change of 13% (15% among films), against a bar of 10% and 69% for predicting no change", "least_change_taken_as_resolved": "17%"}}, "failed": {"Tauc gap, between like materials": "an error in a change of 29%, against a bar of 9% and 24% for predicting no change"}}, "atoms_in_the_cell": {"As": 26, "Ge": 8, "Se": 66}, "density_g_per_cm3": 4.398, "youngs_modulus_gpa": 16.452, "mean_coordination": 2.44, "mean_bond_length_angstrom": 2.412, "formation_energy_ev_per_atom": -0.069, "static_dielectric_constant": 11.426, "refractive_index": 2.778, "tauc_gap_ev": 1.651, "bulk_modulus_gpa": 14.678, "shear_modulus_gpa": 6.264, "electronic_dielectric_constant": 7.957, "hse06_gap_between_levels_at_gamma_ev": 1.011, "failures": [], "structure_from_the_learned_potential": {"cubic_cell_side_angstrom": 14.289, "positions_angstrom": {"As": [[4.476, 13.794, 5.828], [8.891, 6.397, 10.788], [9.844, 7.737, 14.07], [4.755, 13.413, 9.502], [0.23, 11.916, 2.459], [10.728, 4.056, 13.429], [4.956, 9.132, 0.591], [1.206, 13.509, 4.163], [2.768, 9.27, 12.064], [2.399, 7.774, 5.001], [5.876, 7.842, 7.081], [2.326, 5.463, 14.063], [7.499, 11.825, 11.424], [12.243, 5.534, 4.077], [12.47, 8.321, 2.133], [1.277, 14.181, 0.52], [5.51, 2.367, 0.891], [2.555, 2.782, 5.334], [5.359, 5.388, 11.961], [3.055, 0.344, 11.992], [3.408, 2.375, 10.537], [13.726, 4.769, 0.861], [1.348, 11.026, 9.084], [5.832, 4.017, 4.161], [12.216, 14.194, 13.971], [1.456, 7.264, 8.441]], "Ge": [[0.55, 12.011, 12.404], [8.924, 1.092, 0.388], [10.303, 3.457, 8.138], [7.873, 9.934, 1.689], [12.96, 1.052, 7.865], [11.328, 12.416, 6.467], [7.205, 4.664, 7.502], [9.289, 11.246, 8.885]], "Se": [[0.858, 14.037, 11.169], [7.667, 5.448, 12.637], [12.858, 11.875, 13.73], [2.611, 12.234, 5.615], [12.037, 3.894, 2.293], [14.13, 10.387, 10.841], [5.362, 5.817, 8.406], [12.272, 11.369, 3.285], [11.49, 10.073, 6.134], [1.393, 9.896, 2.681], [9.999, 9.989, 0.627], [8.325, 10.519, 3.94], [13.014, 3.319, 13.258], [3.441, 10.154, 9.871], [10.674, 7.269, 3.361], [11.944, 13.442, 4.421], [8.737, 6.17, 6.398], [1.405, 3.409, 7.379], [6.685, 0.335, 0.26], [6.078, 10.732, 4.488], [4.421, 1.336, 8.614], [10.828, 5.694, 7.703], [3.707, 4.838, 4.967], [13.576, 0.71, 1.568], [10.944, 5.183, 11.294], [5.114, 8.87, 12.464], [4.757, 5.548, 0.025], [6.639, 2.832, 6.091], [12.712, 13.01, 8.308], [0.311, 6.802, 11.555], [7.395, 3.889, 1.258], [12.253, 1.912, 5.748], [2.79, 13.829, 2.338], [6.853, 7.827, 1.347], [1.038, 1.144, 7.984], [9.846, 12.216, 10.976], [6.166, 11.254, 0.728], [9.504, 8.511, 11.828], [10.284, 13.519, 0.964], [7.205, 10.333, 9.514], [5.538, 12.385, 7.446], [0.256, 9.25, 7.805], [14.077, 6.734, 3.05], [8.923, 2.473, 2.307], [2.397, 1.796, 13.819], [3.703, 8.84, 6.709], [9.067, 12.775, 7.087], [8.215, 3.425, 9.259], [9.612, 2.043, 12.619], [0.814, 9.587, 5.047], [13.866, 6.096, 9.452], [9.946, 2.175, 6.145], [10.942, 9.593, 8.388], [6.853, 13.975, 10.504], [1.456, 3.688, 1.902], [5.838, 13.057, 3.985], [11.895, 2.365, 9.524], [2.551, 11.293, 13.465], [6.472, 6.954, 5.003], [0.54, 3.091, 4.023], [12.263, 7.447, 14.142], [5.453, 2.933, 11.713], [1.676, 7.629, 0.177], [0.981, 6.258, 6.321], [2.084, 5.248, 11.638], [5.041, 1.897, 3.237]]}}, "structure_relaxed_by_dft": {"cubic_cell_side_angstrom": 14.298, "positions_angstrom": {"As": [[4.593, 13.866, 5.752], [8.621, 6.555, 10.822], [9.826, 7.522, 14.192], [4.797, 13.51, 9.458], [0.267, 12.082, 2.462], [10.231, 3.921, 13.297], [5.199, 9.31, 0.669], [1.031, 13.783, 4.239], [2.923, 9.324, 12.183], [2.415, 7.786, 5.002], [5.88, 7.889, 7.131], [2.358, 5.504, 0.348], [7.553, 12.022, 11.461], [12.293, 5.512, 4.11], [12.783, 8.252, 2.1], [1.03, 14.186, 0.493], [5.496, 2.383, 0.912], [2.59, 2.842, 5.362], [5.022, 5.384, 11.994], [2.952, 0.321, 11.891], [3.235, 2.376, 10.445], [13.337, 4.942, 0.571], [1.393, 10.894, 9.13], [5.934, 4.005, 4.153], [12.037, 13.94, 13.68], [1.565, 7.172, 8.435]], "Ge": [[0.581, 11.922, 12.41], [8.715, 0.834, 0.04], [10.357, 3.574, 8.081], [8.112, 9.773, 1.969], [12.988, 1.081, 7.798], [11.347, 12.435, 6.443], [7.276, 4.768, 7.514], [9.318, 11.329, 8.892]], "Se": [[0.779, 13.885, 11.055], [7.382, 5.446, 12.573], [12.924, 11.692, 13.762], [2.58, 12.497, 5.554], [11.823, 4.087, 2.191], [14.258, 10.188, 10.912], [5.393, 5.854, 8.466], [12.346, 11.38, 3.236], [11.513, 10.083, 6.169], [1.629, 10.187, 2.732], [10.259, 9.678, 0.896], [8.365, 10.356, 4.257], [12.582, 3.448, 13.131], [3.525, 10.056, 9.953], [10.965, 7.425, 3.43], [11.861, 13.442, 4.338], [8.793, 6.311, 6.452], [1.411, 3.454, 7.384], [6.39, 0.317, 0.03], [6.06, 10.678, 4.503], [4.395, 1.399, 8.55], [10.902, 5.829, 7.811], [3.845, 4.839, 5.053], [13.206, 0.683, 1.3], [10.629, 5.288, 11.342], [5.297, 8.991, 12.549], [4.762, 5.583, 0.137], [6.804, 2.9, 6.109], [12.815, 13.033, 8.232], [0.709, 6.871, 11.64], [7.523, 3.721, 1.146], [12.327, 1.941, 5.669], [2.442, 0.289, 2.41], [6.928, 7.774, 1.439], [1.059, 1.174, 7.983], [9.918, 12.287, 10.989], [6.662, 11.238, 0.815], [9.32, 8.543, 12.103], [9.992, 13.149, 0.402], [7.252, 10.404, 9.643], [5.472, 12.371, 7.409], [0.297, 9.138, 7.819], [14.227, 6.527, 3.008], [9.001, 2.113, 1.994], [2.069, 1.788, 13.613], [3.686, 8.863, 6.732], [9.084, 12.837, 7.083], [8.271, 3.505, 9.248], [9.432, 1.855, 12.307], [0.839, 9.612, 4.993], [14.098, 6.011, 9.668], [10.017, 2.372, 6.023], [10.988, 9.694, 8.454], [6.967, 14.085, 10.318], [1.874, 3.316, 1.89], [5.877, 12.965, 3.899], [11.893, 2.379, 9.453], [2.636, 11.415, 13.495], [6.465, 6.937, 5.082], [0.705, 3.355, 3.893], [12.368, 7.221, 14.09], [5.262, 2.99, 11.647], [1.744, 7.668, 0.799], [0.982, 6.257, 6.289], [1.693, 4.81, 12.393], [5.322, 1.812, 3.276]]}}, "run_times": ["melt and quench on a learned NEP in LAMMPS, and an anneal on PET-MAD-S 1.6, 6 runs (100 atoms): 990 to 1,140 s each on 4 vCPUs (AMD EPYC).", "r²SCAN+rVV10 relaxation in VASP, 6 runs (100 atoms): 394 to 1,514 s each on 16 vCPUs (AMD EPYC, Intel Xeon).", "r²SCAN response to a field in VASP, 4 runs (100 atoms): 1,797 to 3,168 s each on 16 vCPUs (AMD EPYC).", "r²SCAN+rVV10 force constants in VASP, 4 runs (100 atoms): 465 to 967 s each on 16 vCPUs (AMD EPYC, Intel Xeon).", "r²SCAN+rVV10 elastic constants in VASP, 6 runs (100 atoms): 748 to 1,531 s each on 16 vCPUs (AMD EPYC, Intel Xeon).", "HSE06 levels in VASP, 4 runs (100 atoms): 149 to 504 s each on 16 vCPUs (AMD EPYC, Intel Xeon).", "r²SCAN optical spectrum in VASP, 4 runs (100 atoms): 494 to 640 s each on 16 vCPUs (AMD EPYC)."]}